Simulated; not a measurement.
{"molecule": "MoMe2", "what": "The cross section and rate for the ionisation of dimethylmolybdenum by electrons, with its polarisability, in the gas", "formula": "C2H6Mo", "ligands": {"Me": "methyl"}, "about": "Each species is calculated as one molecule in vacuum, in its lowest form found. Molecules are chosen to fill series, and some have never been made.", "series": ["The ions of MMe2, in the gas", "The ions of MoMeX, in the gas", "The ions of MoX2, in the gas", "The ions of MoOₙMe2, in the gas", "The ions of Mo(NtBu)ₙMe2, in the gas", "The ions of MoCpₙMe2, in the gas", "The ions of MoCp₂₋ₙMeₙ, in the gas", "The ions of MoMeₙ, in the gas", "The ions of MoMe₂₋ₙFₙ, in the gas", "The ions of MoMe₂₋ₙClₙ, in the gas"], "method": {"structure": "The lowest form found of the neutral, a quintet, from starts that the learned potential OrbMol-v2 proposed. It was relaxed in ωB97X-D3(BJ), in PySCF.", "cross_section": "The binary-encounter-Bethe (BEB) model of Kim and Rudd (Phys. Rev. A 50, 3954), a formula with no fitted constant, on the binding and kinetic energies of Hartree–Fock orbitals from PySCF 2.15.1. Those are in def2-TZVP. The level with the largest share (91%) of the orbital that ωB97X-D3(BJ)'s ion lacks is moved to ωB97M-V's vertical ionisation energy, as is any that lies above that, and the others keep Hartree–Fock's energies, which are often too deep. The rates depend strongly on those levels, so they're rougher than the peak. It's the total over all the ions that a collision gives, but leaves out excitation followed by autoionisation. Orbitals of like energies are listed together. Atoms beyond Ne have that basis uncontracted, and SBKJC core potentials, after Huo and Kim (Chem. Phys. Lett. 319, 576). Ionisation from those cores is left out.", "on_G₀W₀'s_levels": "The same sum, on ωB97X-D3(BJ)'s orbitals in that basis, with their binding energies from PySCF's G₀W₀ (density-fitted, by analytic continuation), and with no level moved. Each estimates a band of the photoelectron spectrum, without spin–orbit coupling, though beyond about 20 eV a real band often breaks up into satellites. Levels that DFT puts deeper than 40 eV only keep DFT's energies, and are marked so. A level's make-up is Löwdin's, in the free atoms' orbitals. Each spin has levels of its own, which only roughly stand for the ion's multiplets.", "dipole_and_polarisability": "ωB97M-V without its VV10 term, in PySCF, with all electrons in x2c-TZVPPall and diffuse functions. The polarisability is the electronic part alone, from the dipole in small static fields."}, "checks_against_measurements": ["On 1 measured peak cross section of a transition metal's compound, BEB on Hartree–Fock's levels is off by 0.30 Å² (2.0%), but that is too few to judge. BEB on G₀W₀'s levels is off by 9.7%.", "The rates, and the cross sections away from the peak, aren't checked.", "On 23 measured first photoelectron bands of transition metals' compounds (mostly closed shells), G₀W₀ is off by a mean of 0.25 eV (2.6%) and at most 0.7 eV, which passes the limit of 5% that was set beforehand. Their deeper levels aren't checked.", "On 16 measured polarisabilities (of hydrides, halides, three metallocenes and OsO4), ωB97M-V is off by a mean of 0.31 Å³ (3.6%), which passes the limit of 6% that was set beforehand, as do its trends. It had no case like this one, so this counts as unchecked."], "vertical_ionisation_energy_eV": {"ωB97M-V": 7.38, "PBE0-D3(BJ)": 7.49, "r²SCAN-D4": 7.61, "B2GP-PLYP-D3(BJ)": 7.46, "CCSD(T)": 7.55}, "Hartree–Fock_orbitals_[binding_eV,kinetic_eV,electrons]": [[8.2, 26.3, 1, "moved to the ionisation energy"], [10.0, 52.2, 2], [10.1, 50.2, 1], [10.4, 36.5, 2], [10.7, 31.0, 1], [10.9, 39.5, 1], [14.2, 25.1, 5], [14.6, 25.9, 3], [24.2, 33.2, 3], [24.5, 33.4, 1], [45.4, 51.0, 2], [46.3, 49.9, 1], [52.4, 49.3, 3], [77.8, 33.1, 1], [82.9, 32.3, 1], [304.1, 435.9, 4]], "BEB_cross_section_Å²": {"8 eV": 0.0942, "10 eV": 0.412, "12 eV": 1.27, "15 eV": 2.8, "20 eV": 5.69, "30 eV": 9.23, "50 eV": 11.7, "70 eV": 12.1, "100 eV": 11.6, "200 eV": 9.08, "500 eV": 5.28, "1000 eV": 3.19}, "its_peak": {"eV": 68, "Å²": 12.1}, "BEB_rate_coefficient_for_Maxwellian_electrons_m³_per_s": {"kT = 2 eV": {"value": 6.9e-16, "with_the_methods'_highest_and_lowest_ionisation_energies": [6.3e-16, 6.9e-16]}, "kT = 3 eV": {"value": 4.2e-15, "with_the_methods'_highest_and_lowest_ionisation_energies": [4e-15, 4.2e-15]}, "kT = 5 eV": {"value": 2.2e-14, "with_the_methods'_highest_and_lowest_ionisation_energies": [2.2e-14, 2.2e-14]}, "kT = 10 eV": {"value": 9.8e-14, "with_the_methods'_highest_and_lowest_ionisation_energies": [9.7e-14, 9.8e-14]}}, "on_G₀W₀'s_levels": {"G₀W₀_levels_[binding_eV,kinetic_eV,electrons,make-up]": [[7.6, 30.2, 1, "46% Mo 4d, 40% Mo 5s"], [7.9, 52.3, 1, "91% Mo 4d"], [8.2, 50.8, 2, "94% Mo 4d"], [9.5, 37.3, 1, "64% C 2p, 27% Mo 4d"], [9.8, 31.3, 1, "73% C 2p"], [9.9, 39.0, 1, "54% C 2p, 37% Mo 4d"], [10.2, 35.3, 1, "60% C 2p, 27% Mo 4d"], [13.5, 25.7, 7, "57% C 2p, 37% H 1s"], [13.8, 25.8, 1, "54% C 2p, 35% H 1s"], [21.3, 34.1, 4, "51% C 2s, 41% H 1s"], [42.4, 50.4, 3, "99% Mo 4p", "DFT's"], [45.4, 49.8, 3, "99% Mo 4p", "DFT's"], [69.9, 33.2, 1, "97% Mo 4s", "DFT's"], [72.3, 33.0, 1, "97% Mo 4s", "DFT's"], [278.5, 435.5, 4, "99% C 1s", "DFT's"]], "BEB_cross_section_Å²": {"8 eV": 0.0507, "10 eV": 0.828, "12 eV": 2.05, "15 eV": 4.04, "20 eV": 7.25, "30 eV": 11.2, "50 eV": 13.7, "70 eV": 14.0, "100 eV": 13.3, "200 eV": 10.3, "500 eV": 5.94, "1000 eV": 3.57}, "its_peak": {"eV": 65, "Å²": 14.1}, "BEB_rate_coefficient_for_Maxwellian_electrons_m³_per_s": {"kT = 2 eV": 1e-15, "kT = 3 eV": 6e-15, "kT = 5 eV": 3e-14, "kT = 10 eV": 1.2e-13}, "agreement": "Its first level, at 7.65 eV, is 3% above ωB97M-V's vertical ionisation energy without its spin–orbit shift. Its peak is 16% above that on Hartree–Fock's levels, and its rate at kT = 3 eV is 44% above theirs."}, "in_ωB97M-V": {"dipole_moment_D": 1.56, "mean_polarisability_Å³": 12.5}, "atoms_in_ωB97X-D3(BJ)_Å": "Mo 0.000 0.000 0.000; C 2.051 -0.429 0.219; H 2.240 -1.482 0.456; H 2.534 -0.211 -0.747; H 2.535 0.192 0.982; C -1.209 -0.256 1.706; H -0.928 0.410 2.529; H -1.204 -1.287 2.077; H -2.243 -0.010 1.413", "run_times": ["ωB97X-D3(BJ) relaxations of a neutral species, with its vibrations, and its single points in four functionals and with spin–orbit coupling, and its ions at that structure, its Hartree–Fock orbitals and its dipole in small fields, in PySCF (9 atoms): 789 s on 4 vCPUs (AMD EPYC).", "ωB97X-D3(BJ) single points of a neutral and its cation, with the neutral's Hartree–Fock orbitals and G0W0 levels, in PySCF (9 atoms): 53 s on 4 vCPUs (Intel Xeon)."]}